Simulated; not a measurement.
{"formula": "Re2C", "space_group": "P6_3/mmc", "property": "the elastic constants, and the bulk, shear and Young's moduli, in a hybrid", "method": {"name": "small strains in a hybrid, starting from the crystal as relaxed in B3LYP", "program": "dft", "run_in": "B3LYP", "as_run": ["The DFT code strained the relaxed crystal in B3LYP. Its stresses are corrected for a coarse k-mesh by runs of r²SCAN. r²SCAN has next to no gap there, so a second coarse mesh checks that correction. With unscreened exchange a metal's shear constants may be further off."], "in_general": "The crystal is strained slightly along each independent direction, in the hybrid that relaxed it and its own magnetic order. Each cell's atoms are relaxed on a coarse k-mesh, and r²SCAN's change of stress on a fine one corrects for that, except in a magnetic or correlated insulator, or where a strain nearly closes r²SCAN's gap. The moduli are Hill's means at 0 K. The DFT code relaxes the crystal and each strained cell's atoms, and gives the stresses. Our own scripts combine them and fit the constants.", "caveats": ["Those differ slightly, which adds to the error of any difference between the runs, and can by itself fail a check."]}, "caution": "Some of these results are doubtful; see the notes after them.", "values": {"bulk_modulus_in_GPa": 404, "shear_modulus_in_GPa": 270, "Young's_modulus_in_GPa": 662}, "structure": {"cell": {"a": 2.872, "c": 9.873}, "sites": [["Re", "4f", "1/3", "2/3", 0.6082], ["C", "2c", "1/3", "2/3", 0.25]], "relaxed_in": "B3LYP", "starting_structure": "a calculated one from the Materials Project"}, "notes_on_the_results": {"notes": ["The DFT code strained the relaxed crystal in B3LYP. Its stresses are corrected for a coarse k-mesh by runs of r²SCAN. r²SCAN has next to no gap there, so a second coarse mesh checks that correction. With unscreened exchange a metal's shear constants may be further off.", "Elastic constants in GPa (atoms relaxed under strains of about 2%, x along a and y in the plane of a and b): C₁₁ = 728, C₁₂ = 220, C₁₃ = 199, C₃₃ = 965, C₄₄ = 253.", "A polycrystal, by Hill's mean: bulk modulus 404 GPa, shear modulus 270 GPa, Young's modulus 662 GPa, Poisson's ratio 0.23.", "With 300 k-points on the coarse mesh in place of 243, the bulk and shear moduli are 404 and 272 GPa, and single strains' stiffnesses move by up to 3%.", "Held at B3LYP's lattice and not its own, and with its atoms relaxed, r²SCAN gives a bulk modulus of 387 GPa and a shear modulus of 265 GPa."], "on_the_method": {"caveats": ["With 300 k-points on the coarse mesh in place of 243, the bulk and shear moduli are 404 and 272 GPa, and single strains' stiffnesses move by up to 3%."]}}, "run_times": {"this_calculation": ["r²SCAN relaxation in a fixed cell for the elastic constants, 5 runs (6 atoms, 3,703 k-points): from 8 s (3 steps) to 90 s (5 steps) on 16 vCPUs, summing to 3.5 min.", "B3LYP relaxation in a fixed cell for the elastic constants, 4 runs (6 atoms, 243 k-points): from 28 s (3 steps) to 1.8 min (5 steps) on 16 vCPUs, summing to 4.4 min.", "r²SCAN single point for the elastic constants, 8 runs (6 atoms): from 2 s (243 k-points) to 8 s (300 k-points) on 4 vCPUs (AMD EPYC), summing to 47 s.", "r²SCAN single point for the elastic constants, 2 runs (6 atoms, 3,703 k-points): 9 to 10 s each on 4 vCPUs (AMD EPYC).", "r²SCAN single point for the elastic constants, 2 runs (6 atoms, 3,703 k-points): 7 to 10 s each on 16 vCPUs (AMD EPYC).", "B3LYP single point for the elastic constants, 4 runs (6 atoms, 300 k-points): 14 to 27 s each on 16 vCPUs, summing to 88 s.", "Together these used 2.7 vCPU-hours."]}}